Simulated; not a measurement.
{"formula": "BaAgScS3", "space_group": "Pnma", "property": "elastic stiffness", "method": {"name": "r²SCAN, from the stresses under strains of about 1% with the atoms relaxed, at 0 K", "program": "dft", "known_error": "In our tests of r²SCAN on semiconductors and insulators without moments, the bulk modulus was typically 6% from the measured one (167 crystals), and the shear modulus 4%, mostly too high (57)."}, "notes": ["The constants are the independent ones, in Voigt's notation, with x along a and y in the plane of a and b.", "The first three moduli are a polycrystal's, as Hill's means of Reuss's and Voigt's bounds, and they give the sound speeds and the Debye temperature. The hydrostatic bulk modulus is a single crystal's, in the limit of zero pressure. The minimum conductivity is Cahill's estimate of what vibrations alone would carry in the same solid fully disordered, at high temperature, and isn't the crystal's.", "An elastically stable crystal can still have unstable vibrations.", "The remaining notes are on the crystal's structure and ground state.", "r²SCAN puts Cu's and Ag's filled d levels too high, so such a compound's gap is typically 0.6 to 1.1 eV too narrow, and can close."], "values": {"bulk_modulus_GPa": 56.8, "shear_modulus_GPa": 29.5, "young_modulus_GPa": 75.5, "poisson_ratio": 0.28, "elastically_stable": true, "elastic_constants_GPa": {"C11": 91.4, "C12": 33.8, "C13": 32.0, "C22": 113, "C23": 39.6, "C33": 98.8, "C44": 36.9, "C55": 15.5, "C66": 37.8}, "density_g_per_cm3": 4.61, "hydrostatic_bulk_modulus_GPa": 56.4, "bulk_modulus_bounds_GPa": [56.4, 57.1], "shear_modulus_bounds_GPa": [27.9, 31.2], "universal_anisotropy_index": 0.62, "bulk_over_shear_modulus": 1.92, "young_moduli_along_x_y_z_GPa": [76.5, 91.8, 79.9], "linear_compressibilities_along_x_y_z_per_TPa": [7.15, 4.62, 5.95], "longitudinal_sound_speed_km_per_s": 4.57, "transverse_sound_speed_km_per_s": 2.53, "mean_sound_speed_km_per_s": 2.82, "debye_temperature_K": 294, "minimum_lattice_thermal_conductivity_W_per_m_K": 0.66}, "structure": {"cell": {"a": 13.721, "b": 4.006, "c": 10.132}, "sites": [["Ag", "4c", 0.0047, 0.25, 0.0959], ["Ba", "4c", 0.2651, 0.25, 0.5464], ["Sc", "4c", 0.4837, 0.25, 0.838], ["S", "4c", 0.1073, 0.25, 0.8612], ["S", "4c", 0.136, 0.25, 0.2666], ["S", "4c", 0.4097, 0.25, 0.0684]], "relaxed_in": "r²SCAN", "starting_structure": "a calculated one from the Open Quantum Materials Database"}, "ground_state": {"method": "r²SCAN", "program": "dft", "energy_above_hull_meV_per_atom": 22, "magnetic_order": "none"}, "run_times": {"this_property": ["r²SCAN relaxation in a fixed cell for the elastic constants, 7 runs (24 atoms, 40 k-points): from 9 s (3 steps) to 59 s (5 steps) on 16 vCPUs, summing to 3.7 min."]}}